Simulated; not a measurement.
{"fragment": "HCl", "formula": "HCl", "face": "Rh(100)", "about": "Part of a network of reactions for the thermal atomic layer deposition of Rh on itself. The slab was cut from the crystal at rev-vdW-DF2's lattice (a = 3.811 Å), and is 7.6 Å thick, with its lowest 60% of atoms held. In rev-vdW-DF2 its surface energy is 14% above that of the lowest face that was tried, (111). In rev-vdW-DF2's tests of this slab with Cl, CO and an adatom, a finer k-mesh than the energies' moved an energy of adsorption by up to 0.01 eV (0.6%), a wider cell (where the site was the same) by 0.007 eV (0.4%), and more held layers by 0.02 eV (1.1%), where the percentages are of those energies' mean size.", "method": "Plane-wave PAW DFT. rev-vdW-DF2 made the structures and vibrations, from starts that learned potentials proposed, and r²SCAN+rVV10, optB88-vdW and RPBE are single points on those structures. optB88-vdW is close kin to rev-vdW-DF2, so their agreement shows little, and RPBE has no dispersion, so it binds large fragments too weakly. A star marks what is adsorbed. Each fragment is alone in its cell on a clean face, where a film that grows is crowded and rough. Energies are electronic, with no zero-point energy unless they say so. The slab is Rh80, with its lowest 48 atoms held, in a cell of 1.16 nm² by 25 Å, with a dipole correction. Its k-mesh is 2×2 shifted for structures and 3×3 for energies, which are extrapolated from a Gaussian smearing of 0.2 eV. Each energy had a search for lower electronic states. rev-vdW-DF2's also tested for a magnet, and the other methods have spin only where it found one. Free molecules and solids were relaxed in rev-vdW-DF2 too, in cells and meshes of their own, and each method has one cutoff for them and the slab. Atoms count as bonded within 1.22 times the sum of their covalent radii plus 0.1 Å, and hollows of different stacking aren't told apart. Wavenumbers are with the slab held still, so by the reduced mass the stretch of a bond to one of its atoms is too low, by up to about half where that atom is much the lighter.", "search": "The learned potential PET-MAD relaxed 32 starts, which were made by docking it at random sites. It then tried 16 changes to the lowest. Another learned potential relaxed 48 more starts. DFT relaxed 6 of the proposed structures.", "known_errors": ["Against 9 binding energies of H, O and small molecules on Ru, Rh and Ir, derived from measurements, the mean absolute error was 0.33 eV (29% of the mean size) in rev-vdW-DF2, 0.49 (43%) in r²SCAN+rVV10, 0.33 (29%) in optB88-vdW and 0.29 (25%) in RPBE. In rev-vdW-DF2, all of them were too strong. RPBE's error is mostly that of NH₃ and two alkanes, which it binds too weakly or not at all. In rev-vdW-DF2, 7 differences between them of over 0.2 eV (0.61 on average) were 25% off, and 100% had the right sign. So rev-vdW-DF2 missed our pass mark (0.2 eV and 25%, with differences under 50% off and 85% right in sign). Trends between faces are barely tested. No measured case had a halogen, a precursor or a large ligand, or was on Mo or a compound.", "A random 75 early fragments were searched again, about three times as hard and from another seed. In rev-vdW-DF2 that found a state over 0.1 eV lower (3% of a mean formation energy) in 6 of them, by at most 0.8 eV. The larger ones among them had had about 50 to 65 starts on PET-MAD, where later ones have 112."], "first_starts_that_became_something_else_on_PET-MAD": {"Cl* + H*": 31}, "outcome": "No minimum was found in which it stays whole. In rev-vdW-DF2 the lowest of its starts relaxed to Cl* + H*.", "run_times": ["a search for a fragment's poses with the learned potential PET-MAD (82 atoms): 167 s on 16 vCPUs (Intel Xeon).", "relaxations with a learned potential, and not DFT (82 atoms): 7 s on one shared H100.", "rev-vdW-DF2 relaxation of a slab, 7 runs (80 to 82 atoms): 67 to 1,178 s each on 16 vCPUs (AMD EPYC, Intel Xeon).", "rev-vdW-DF2 single point on a slab, with a search for lower electronic states, 2 runs (80 atoms): 36 to 509 s each on 16 vCPUs (AMD EPYC).", "r²SCAN+rVV10 single point on a slab, with a search for lower electronic states (80 atoms): 157 s on 16 vCPUs (AMD EPYC).", "optB88-vdW single point on a slab, with a search for lower electronic states (80 atoms): 129 s on 16 vCPUs (Intel Xeon).", "RPBE single point on a slab, with a search for lower electronic states (80 atoms): 153 s on 16 vCPUs (Intel Xeon)."]}